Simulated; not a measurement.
{"formula": "BiMg2MnO6", "space_group": "Cmcm", "property": "effective masses", "method": {"name": "r²SCAN+U without spin–orbit coupling or phonons, as the bare bands' conductivity masses, averaged over each edge's carriers at 300 K", "program": "The DFT code and BoltzTraP2 26.3.1"}, "notes": ["A carrier's mass is the harmonic mean over directions.", "The distance to the next band is the least at one k-point, among the states within 0.1 eV of the edge.", "The masses are averaged over magnetic domains.", "The moments are held in their order, which a real crystal may have lost at 300 K. Another order, even of nearly the same energy, can halve or double a heavy mass.", "These masses can depend strongly on the U, and with the same U two codes differed by a quarter in one of our tests. Real carriers in such a crystal may hop as small polarons, which are left out.", "The remaining notes are on the crystal's structure and ground state.", "In our tests on oxides, the gap in r²SCAN with a U missed measured ones by 0.5 eV on average, and was about as often too wide as too narrow.", "r²SCAN+U can choose the wrong magnetic order, or give one to a crystal that really has none."], "caution": "Some of these results are doubtful; see the notes after them.", "values": {"electron_mass_mₑ": 12, "electron_masses_by_direction_mₑ": {"along c": 4.9, "along a": 31, "along b": 47}, "electron_density_of_states_mass_mₑ": 15, "effective_density_of_conduction_states_at_300_K_per_cm3": 1.5e+21, "distance_to_the_next_conduction_band_of_its_spin_eV": 0.0, "hole_mass_mₑ": 4.2, "hole_masses_by_direction_mₑ": {"along a": 2.2, "along c": 4.6, "along b": 28}, "hole_density_of_states_mass_mₑ": 6.5, "effective_density_of_valence_states_at_300_K_per_cm3": 4.2e+20, "distance_to_the_next_valence_band_of_its_spin_eV": 0.05}, "structure": {"cell": {"a": 7.913, "b": 12.197, "c": 5.409}, "sites": [["Bi", "4c", 0, 0.0941, 0.25], ["Mg", "8g", 0.1942, 0.4104, 0.25], ["Mn", "4c", 0, 0.6965, 0.25], ["O", "8e", 0.1687, 0, 0], ["O", "8f", 0, 0.3839, 0.0082], ["O", "8g", 0.1738, 0.7729, 0.25]], "relaxed_in": "r²SCAN+U (U = 1.7 eV on Mn)", "starting_structure": "a calculated one from the Open Quantum Materials Database"}, "ground_state": {"method": "r²SCAN+U", "program": "dft", "energy_above_hull_meV_per_atom": 135, "magnetic_order": "antiferromagnetic", "kind_of_order_is_decided_in_this_method": false}, "notes_on_the_results": {"notes": ["The magnetic cell is twice as large as the crystal's primitive cell. That folds the bands, so the next band can be the same one, brought from another wavevector.", "The remaining notes are on the crystal's structure and ground state.", "The magnetic order is undecided, since the lowest states are too close to rank with confidence.", "The gap depends on the order: in r²SCAN+U and on the same k-points, another state, with a net moment of 2.0 μB per formula unit, has a gap that is 0.44 eV narrower."], "on_the_method": {"known_error": "We have no test on magnets or on bands as narrow as its electrons' and holes', whose masses depend strongly on the functional and the U, and whose real carriers often hop as small polarons."}}, "run_times": {"this_property": ["r²SCAN+U single point with band energies, 6 runs (40 atoms, 96 k-points, spin-polarised): from 36 s (bands at 1 k-point) to 6.6 min (bands at 320 k-points) on 16 vCPUs, summing to 17 min.", "BoltzTraP2, band interpolation and Boltzmann transport (40 atoms, 20 bands, 362 irreducible k-points): 11 s on 4 vCPUs (AMD EPYC).", "Together these used 4.5 vCPU-hours."]}}